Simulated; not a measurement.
{"formula": "Gd3AlC", "space_group": "Pm-3m", "property": "orbital make-up of the electronic states", "method": {"name": "r²SCAN, with Löwdin's projections of the states", "program": "our DFT code", "known_error": "In our tests on 61 crystals, our DFT code and VASP agreed within 0.05 eV on a centre and 1 point on a share nine times in ten, but another choice of orbitals often changes a share by 10 to 60% of itself, and typically moves a centre by 0.1 eV, or by 0.3 for an early metal's d and 0.7 for a metal's p."}, "notes": ["Our DFT code projects the states on free atoms' orbitals, made orthogonal by Löwdin's method, and our own script averages over energy, so counts and shares are approximate.", "A shell's centre is the mean energy of the middle 80% of its filled states, over all its element's atoms, and its marks are the means around their 10% and 90% points. Its count includes its share of the bonds, so a formally empty shell has one too.", "r²SCAN puts Gd's filled 4f states about 3 eV too high, and its empty ones too low.", "Energies are from the Fermi level, and states are counted down to −12 eV, or −17 for Gd 5d, Al 3p and C 2p. A shell may have gaps between its marks, so its centre is a mean and needn't be a level. Weight in a distant band can pull a mark far out, and the centre too.", "Densities of states are of both spins, and are converged to about 5%, except beside narrow peaks and in dips. Those at the Fermi level are averaged over about 0.1 eV, so beside a steep edge they take in its tail.", "The rest of the states lies in shells that aren't named, such as most elements' outer s, or in no orbital, as between the atoms. Most metals' empty p shells aren't projected on, so their neighbours' counts and shares take in part of that weight.", "The d shell of Gd is wide enough to take in part of the neighbours' states, so its weight in the filled states and at the Fermi level can be too high.", "These states are calculated without spin–orbit coupling, which would split Gd 4f.", "The remaining notes are on the crystal's structure and ground state.", "r²SCAN can choose the wrong magnetic order in a metal."], "caution": "The crystal's structure or ground state is in some doubt; see the notes after the results.", "structure": {"cell": {"a": 4.944}, "sites": [["Gd", "3c", 0, 0.5, 0.5], ["Al", "1a", 0, 0, 0], ["C", "1b", 0.5, 0.5, 0.5]], "relaxed_in": "r²SCAN", "starting_structure": "a calculated one from the Materials Project"}, "values": {"filled_shells": {"Gd 5d": {"electrons_per_atom": 1.9, "centre_eV": -1.64, "lower_mark_eV": null, "upper_mark_eV": -0.4}, "Gd 4f": {"electrons_per_atom": 7.0, "centre_eV": -4.8, "lower_mark_eV": -4.9, "upper_mark_eV": -4.7}, "Al 3p": {"electrons_per_atom": 2.5, "centre_eV": -0.87, "lower_mark_eV": -2.3, "upper_mark_eV": -0.3}, "C 2p": {"electrons_per_atom": 3.2, "centre_eV": -1.72, "lower_mark_eV": -3.1, "upper_mark_eV": -0.6}}, "states_at_the_fermi_level_per_eV_per_atom": 0.083, "mean_states_per_eV_per_atom_in_ranges_from_the_fermi_level": {"−1.5 to 0 eV": 1.02, "−0.3 to 0 eV": 0.58, "0 to 0.3 eV": 0.12, "0 to 1.5 eV": 0.4}, "shares_at_the_fermi_level_percent": {"Gd 5d": 42, "C 2p": 26, "Al 3p": 22, "Gd 4f": 4, "the rest": 6}, "states_at_the_fermi_level_per_eV_per_atom_of_its_element": {"Gd 5d": 0.058, "Gd 4f": 0.005, "Al 3p": 0.089, "C 2p": 0.11}}, "ground_state": {"method": "r²SCAN", "program": "our DFT code", "energy_above_hull_meV_per_atom": 0, "magnetic_order": "antiferromagnetic"}, "notes_on_the_results": {"notes": ["Part of Gd 5d lies far down, among the s bands, which pull its lower mark down to −6.0 eV, so that isn't given as a value.", "Within 1.5 eV of the Fermi level the density of states, per eV and atom and averaged over about 0.1 eV, is highest (1.40) at −0.70 eV. It stays above half of that from −1.28 to −0.18 eV. Within 1.5 eV of the Fermi level it is lowest (0.064) at +0.05 eV.", "The remaining notes are on the crystal's structure and ground state.", "In its magnetic order, a distortion strains the crystal by up to 0.3% and shifts atoms by up to 0.05 Å, which is averaged out in the structure that is given."]}, "run_times": {"this_property": ["Our DFT code, r²SCAN single point with density of states (10 atoms, 196 k-points, 1,183-point k-mesh for the density of states, spin-polarised): 68 s on 16 vCPUs (AMD EPYC)."]}}